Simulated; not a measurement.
{"formula": "Ba3ScB9O18", "space_group": "P6_3/m", "property": "electric field gradients and quadrupole couplings", "method": {"name": "r²SCAN", "program": "dft", "known_error": "In our tests on 74 crystals, 83 quadrupole couplings of various elements lay typically 10% from the measured ones, and within 25% four times in five, though small ones can be far off."}, "notes": ["The gradients are for atoms at rest. Vzz is the tensor's principal value of largest size. A coupling is the size of eQVzz/h, for the isotope's tabulated quadrupole moment Q (Stone, IAEA, INDC(NDS)-0833, 2021). A site's number counts its element's sites in the structure's order.", "The remaining notes are on the crystal's structure and ground state.", "The gap in r²SCAN is typically 20 to 30% too narrow, by our tests."], "values": {"sites": {"Ba1": {"Vzz_1e21_V_per_m2": 17.4, "asymmetry": 0.0, "isotope": "137Ba", "quadrupole_coupling_size_MHz": 99.2, "highest_NQR_line_MHz": 49.6}, "Ba2": {"Vzz_1e21_V_per_m2": 4.56, "asymmetry": 0.0, "isotope": "137Ba", "quadrupole_coupling_size_MHz": 26.0, "highest_NQR_line_MHz": 13.0}, "Sc": {"Vzz_1e21_V_per_m2": -1.77, "asymmetry": 0.0, "isotope": "45Sc", "quadrupole_coupling_size_MHz": 9.39, "highest_NQR_line_MHz": 2.01}, "B1": {"Vzz_1e21_V_per_m2": 2.56, "asymmetry": 0.68, "Vzz_axis": "along c", "isotope": "11B", "quadrupole_coupling_size_MHz": 2.51, "highest_NQR_line_MHz": 1.35}, "B2": {"Vzz_1e21_V_per_m2": 2.58, "asymmetry": 0.62, "Vzz_axis": "along c", "isotope": "11B", "quadrupole_coupling_size_MHz": 2.53, "highest_NQR_line_MHz": 1.35}, "O1": {"Vzz_1e21_V_per_m2": -5.96, "asymmetry": 0.31, "isotope": "17O", "quadrupole_coupling_size_MHz": 3.69, "highest_NQR_line_MHz": 1.09}, "O2": {"Vzz_1e21_V_per_m2": 7.82, "asymmetry": 0.42, "isotope": "17O", "quadrupole_coupling_size_MHz": 4.84, "highest_NQR_line_MHz": 1.4}, "O3": {"Vzz_1e21_V_per_m2": -6.02, "asymmetry": 0.46, "isotope": "17O", "quadrupole_coupling_size_MHz": 3.73, "highest_NQR_line_MHz": 1.08}, "O4": {"Vzz_1e21_V_per_m2": 7.89, "asymmetry": 0.47, "isotope": "17O", "quadrupole_coupling_size_MHz": 4.88, "highest_NQR_line_MHz": 1.41}}}, "structure": {"cell": {"a": 7.165, "c": 16.418}, "sites": [["Ba", "2a", 0, 0, 0.25], ["Ba", "4f", "1/3", "2/3", 0.1268], ["Sc", "2b", 0, 0, 0], ["B", "6h", 0.4947, 0.115, 0.25], ["B", "12i", 0.1691, 0.4447, 0.5787], ["O", "6h", 0.0844, 0.4163, 0.25], ["O", "6h", 0.4564, 0.2894, 0.25], ["O", "12i", 0.012, 0.2413, 0.5781], ["O", "12i", 0.1199, 0.6116, 0.5785]], "relaxed_in": "r²SCAN", "starting_structure": "a calculated one from the Materials Project"}, "ground_state": {"method": "r²SCAN", "program": "dft", "energy_above_hull_meV_per_atom": 1, "magnetic_order": "none"}, "notes_on_the_results": {"notes": ["By Löwdin's projections, B1's p orbital along the axis of Vzz holds 0.53 electrons, and the two across it 0.63 each on average; B2's p orbital along the axis of Vzz holds 0.53 electrons, and the two across it 0.63 each on average. These counts move charge from anions to cations, so they compare only between sites with like neighbours, and to about 0.03 electron. In our tests an imbalance of under 0.2 electron followed the gradient poorly."]}, "run_times": {"this_property": ["r²SCAN single point with electric field gradients (62 atoms, 81 k-points): 13 s on 16 vCPUs (AMD EPYC).", "r²SCAN single point (62 atoms, 81 k-points): 23 s on 16 vCPUs (AMD EPYC).", "Together these used 9.6 vCPU-minutes."]}}